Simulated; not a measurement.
{"reaction": "[Cu(CH₅N)(H₂O)₅]²⁺ + e⁻ ⇌ [Cu(CH₅N)(H₂O)₃]⁺ + 2 H₂O", "what": "Reduction of Cu(II) with 1 × methylamine, at a net charge of +2, to Cu(I), with no proton", "ligand": {"name": "methylamine", "as_a_neutral_molecule": "CH₅N", "SMILES_without_its_movable_protons,_and_with_its_donors_numbered": "C[NH2:1]"}, "about": "An equilibrium in water at 25 °C and infinite dilution, of the sort that decides what wet etches, cleans and polishes dissolve and keep in solution. A complex here has one central atom, and is given in its lowest form found, with whatever number of bound waters that has. Ions and ligands are crossed to fill series, so many of these species would really precipitate, polymerise or react further, or form too slowly to be seen, and none of that is considered.", "series": ["Reduction of M(II) with 1 × methylamine, at a net charge of +2, to M(I), with no proton", "Reduction of Cu(II) with 1 × L, at a net charge of +2, to Cu(I), with no proton", "Reduction of Cu(II) with n × methylamine, at a net charge of +2, to Cu(I), with no proton", "Reduction of Cu(II) with 1 × methylamine, at a net charge of q, to Cu(I), with no proton"], "method": {"solvent": "There are two models of the water, both inside a continuum. The fuller one gives each solute 12 explicit outer waters, beyond any that are bound to its centre. The other has no outer waters. The continuum has no hydrogen bonds, and hydrates small or highly charged ions too weakly, so without outer waters a reaction that neutralises charge is often too favourable by many powers of ten.", "structures": "The learned potential OrbMol-v2, with a cheap continuum and corrections from DFT, searched the number of bound waters, the donors, the protons' places, the shape and the conformation. The lowest forms were then relaxed in B3LYP-D4 by PySCF, in C-PCM water with SMD's radii, with def2-SVP on H to F, def2-TZVP on heavier atoms (less the main groups' f functions), and diffuse functions on N, chalcogens and halogens. They were ranked by their free energy in ωB97M-V, the main method, less 8 kJ/mol for each bound water, which is our estimate of its gain from outer waters. The lowest was given outer waters, as were any close second and any likely form with one or two more bound waters, which may last only among outer ones. The lowest of those was then taken, by that method and the potential's vibrations, or by DFT's own where those were in doubt. It's used in every method. The model with no outer waters uses the form from which that cluster was begun, which needn't be its own lowest. Except under its clusters, a species is described below as it is with no outer waters.", "outer_waters": "The learned potential searched about 250 arrangements of the outer waters on that form, and B3LYP-D4 relaxed the whole of the likeliest cluster in which the solute keeps its protons and ligands. Its vibrations are from one-sided differences of DFT's forces, less the potential's estimate of their anharmonic error. A solute X has the chemical potential of X(H₂O)₁₂, less that of (H₂O)₁₂ at a twelfth of the liquid's concentration. One minimum so stands for the liquid's many arrangements. Bound waters may come off as it relaxes, which leaves more than 12 outer ones, and those further ones are subtracted at water's own chemical potential. The solute's conformation isn't searched again among the waters, so it may keep an inner hydrogen bond that they would really open. A free ligand, or an ion with only water's ligands, usually has the mean of two or three independent searches. Any CCSD(T) value with outer waters is ωB97M-V's, plus what CCSD(T) changes in the reaction without them, in which each proton is for this counted as H₃O⁺ less H₂O. There is none if a species has another form among the waters.", "free_energies": "All methods share the terms for nuclear motion: a rigid rotor with B3LYP-D4's unscaled harmonic vibrations, from differences of its forces, with Grimme's free-rotor entropy for modes under about 100 cm⁻¹. Small imaginary wavenumbers, which waters' nearly free turns often give, count as real. The terms include the spin's multiplicity and the symmetry number, which for a complex and its clusters is that of its donors on the nearest ideal polyhedron, halved if it's chiral and its ligand isn't. A linear complex has the whole molecule's, if that is larger. Other forms, conformers and orbital degeneracy aren't counted. Solutes are at 1 mol/L, and water is the pure liquid.", "energies": "Final energies are single points by PySCF, in the def2-TZVPD basis with density fitting, in SMD's continuum of water at 25 °C, with SMD18's radii for Br and I and at least 2 Å for each metal. Elements past Kr have def2's scalar-relativistic core potentials, and there is no other relativity, no spin–orbit coupling and no counterpoise correction. The second continuum is C-PCM, with 1.2 times the van der Waals radii (1.32 Å for H, and at least 2.4 Å for metals) and no surface tensions. The values in a vacuum are on the same structures. There most ions with two or more negative charges don't bind their last electrons, which only the basis holds in. Open shells are unrestricted. Several fillings of the centre's open shell were tried where its levels lie close.", "water": "With outer waters, a water molecule's chemical potential is the step from (H₂O)₁₂ to (H₂O)₁₃, by the means of about 16 searches of each. Without them, it's that of one molecule in the continuum, at 55.34 mol/L.", "protons": "With outer waters, the proton's chemical potential is calculated, as the step from (H₂O)₁₂ to H⁺(H₂O)₁₂. Without them it isn't calculated: its hydration free energy is −1112.5 kJ/mol, which Tissandier and colleagues derived from measurements (as given by Kelly, Cramer and Truhlar, J. Phys. Chem. B 111, 408).", "electrons": "The electron is at the standard hydrogen electrode, with H₂ gas at 1 bar calculated in the same method.", "properties": "Charges, spins and Wiberg's bond orders are of ωB97M-V's orbitals in SMD, in intrinsic atomic orbitals that are built on the free atoms' Hartree–Fock orbitals. The frontier levels are that calculation's too, where the lowest empty one is often a diffuse state, and the dipole is about the centre of mass.", "tests": "Of 464 species that were searched again with twice the starts, 13 came out over 14 kJ/mol lower with outer waters, which is 2.5 powers of ten in a constant, and 13 as much higher. The largest fall was 25 kJ/mol. Of 925 searches of outer waters on ions that had several, 1 ended over 25 kJ/mol above their middle one, or the lower of two. Such a stray is left out, but wouldn't be noticed in a complex with a ligand, which nearly always has only one. In 189 reactions with no outer waters, ωB97M-V/def2-QZVPPD was 2.9 kJ/mol from the main method on average (4.2% of their free energies' mean size). In 189 reactions with no outer waters, ωB97M-V by Psi4 was 0.9 kJ/mol from the main method on average (1.3% of their free energies' mean size).", "runs": "The runs below include those on rival forms, whose warnings needn't apply to the forms that are used."}, "results": [{"model": "with 12 outer waters", "equation": "[Cu(CH₅N)(H₂O)₅]²⁺ + e⁻ ⇌ [Cu(CH₅N)(H₂O)₃]⁺ + 2 H₂O", "known_error": "Against 76 potentials that were measured, or follow from measured constants, ωB97M-V's values with 12 outer waters were 0.20 V off on average (34% of their mean size), with a mean error of +0.12. The other methods' average misses were: PBE0-D3(BJ) 0.19, r²SCAN-D4 0.31, CCSD(T) 0.08 (on 12). Between like-charged cases that differ only in the ion or the ligand, the 104 changes were off by 35% of their measured mean size, and 96% of the 83 of 0.2 V or more had the right sign. Within one oxidation state, the 46 changes were off by 14% of their measured mean size, and 100% of the 35 of 0.2 V or more had the right sign. The check of ωB97M-V, whose marks were 0.3 V, 50% and 85%, was passed. For the 13 with this case's charges, the mean error was +0.08, with a standard deviation of 0.17. For the 12 with this ion, the mean error was −0.09, with a standard deviation of 0.09. Too few have this ligand to give an error for those.", "scatter": "Independent searches of one solute's outer waters scatter by about 6 kJ/mol, which here is a standard deviation of about 0.08 in the value.", "standard potential against the hydrogen electrode, in V": {"ωB97M-V": 0.18, "PBE0-D3(BJ)": 0.28, "r²SCAN-D4": 0.01}, "agreement": "The 3 methods agree in sign, and span 0.27, or 150% of ωB97M-V's value. They share the structures and the model of the water, whose errors aren't in that spread."}, {"model": "with no outer waters", "equation": "[Cu(CH₅N)(H₂O)₅]²⁺ + e⁻ ⇌ [Cu(CH₅N)(H₂O)₃]⁺ + 2 H₂O", "known_error": "Against 76 potentials that were measured, or follow from measured constants, ωB97M-V's values with no outer waters were 0.47 V off on average (83% of their mean size), with a mean error of +0.43. The other methods' average misses were: PBE0-D3(BJ) 0.36, r²SCAN-D4 0.27, LC-ωPBE-D3(BJ) 0.44, CCSD(T) 0.29 (on 12). Between like-charged cases that differ only in the ion or the ligand, the 104 changes were off by 29% of their measured mean size, and 99% of the 83 of 0.2 V or more had the right sign. Within one oxidation state, the 46 changes were off by 18% of their measured mean size, and 100% of the 35 of 0.2 V or more had the right sign. The check of ωB97M-V, whose marks were 0.3 V, 50% and 85%, was missed. For the 13 with this case's charges, the mean error was +0.54, with a standard deviation of 0.17. For the 12 with this ion, the mean error was +0.38, with a standard deviation of 0.18. Too few have this ligand to give an error for those.", "standard potential against the hydrogen electrode, in V": {"ωB97M-V": 0.66, "PBE0-D3(BJ)": 0.47, "r²SCAN-D4": 0.26, "LC-ωPBE-D3(BJ)": 0.7}, "agreement": "The 4 methods agree in sign, and span 0.44, or 67% of ωB97M-V's value. They share the structures and the model of the water, whose errors aren't in that spread.", "in_another_continuum": {"ωB97M-V in C-PCM": 0.83}}], "free_energy's_parts_kJ_per_mol, with H₂ as the reductant": {"ωB97M-V energy in a vacuum": 574.1, "ωB97M-V SMD solvation": 565.8, "the protons' cited hydration": -1112.5, "B3LYP-D4 nuclear motion, with spin and symmetry": -90.9, "total with no outer waters": -63.6, "ωB97M-V change to the model with outer waters": 46.1, "total with 12 outer waters": -17.5}, "second_search": {"about": "The species were searched again, with twice the starts and other random numbers, and their outer waters once more. The record's other values are the first search's.", "equation": "[Cu(CH₅N)(H₂O)₅]²⁺ + e⁻ ⇌ [Cu(CH₅N)(H₂O)₂]⁺ + 3 H₂O", "ωB97M-V's standard potential against the hydrogen electrode, in V": {"with 12 outer waters": 0.21, "with no outer waters": 0.71}, "ωB97M-V_free_energy_above_the_first_search's_form_with_no_outer_waters_kJ_per_mol": {"[Cu(CH₅N)(H₂O)₅]²⁺": -1.9, "[Cu(CH₅N)(H₂O)₃]⁺": -7.2}}, "species": [{"species": "[Cu(CH₅N)(H₂O)₅]²⁺", "spin": "doublet", "spins_tried": ["doublet"], "ωB97M-V_⟨S²⟩": 0.752, "coordination_number": 6, "shape": "octahedral", "opposite_each_other": ["H₂O and H₂O", "H₂O and H₂O", "H₂O and amine N of CH₅N"], "bonds_to_the_centre": [{"donor": "amine N of CH₅N", "B3LYP-D4_lengths_Å": [1.985], "ωB97M-V_bond_orders": [0.31]}, {"donor": "H₂O", "B3LYP-D4_lengths_Å": [2.03, 2.108, 2.115, 2.305, 2.311], "ωB97M-V_bond_orders": [0.17, 0.14, 0.14, 0.08, 0.07]}], "ωB97M-V_charges_e": {"Cu": 1.43, "CH₅N": 0.2, "H₂O, on average": 0.07}, "ωB97M-V_spin_on_the_centre": 0.76, "most_positive_proton": {"on": "O", "ωB97M-V_charge_e": 0.439, "B3LYP-D4_bond_length_Å": 0.972}, "ωB97M-V_levels_eV": {"highest filled": -10.697, "lowest empty": -0.846}, "ωB97M-V_dipole_D": 4.36, "ωB97M-V_SMD_solvation_energy_kJ_per_mol": -884.0, "B3LYP-D4_zero_point_energy_kJ_per_mol": 497.7, "symmetry_number": 4, "searched": {"relaxations by the learned potential": 132, "constitutions ranked by DFT": 4, "forms that DFT began to relax": 6}, "other_forms": [{"form": "[Cu(CH₅N)(H₂O)₄]²⁺", "spin": "doublet", "shape": "square pyramidal", "donors": {"amine N of CH₅N": 1, "H₂O": 4}, "free_energy_above_it_with_no_outer_waters_kJ_per_mol": {"ωB97M-V": 4.6, "PBE0-D3(BJ)": 1.6, "r²SCAN-D4": 5.0, "LC-ωPBE-D3(BJ)": -1.5}}], "B3LYP-D4_harmonic_wavenumbers_cm⁻¹": "24i 51 67 72 82 89 93 102 114 123 142 148 154 165 171 190 215 227 255 290 325 331 338 357 424 447 465 483 492 503 583 598 646 666 1014 1040 1057 1241 1328 1433 1452 1469 1574 1578 1582 1583 1584 1598 3051 3141 3169 3466 3532 3740 3743 3744 3761 3762 3815 3817 3818 3838 3838", "B3LYP-D4_atoms_Å": "Cu 0.000 0.000 0.000; C 1.985 2.214 0.022; N 1.304 1.217 0.872; H 2.587 1.698 -0.737; H 2.643 2.855 0.627; H 1.236 2.839 -0.480; H 0.787 1.693 1.617; H 1.997 0.629 1.344; O -1.398 -1.278 -0.731; O 1.366 -1.612 -0.102; O -1.506 1.475 -0.033; O -0.706 -0.668 2.097; O 0.481 0.542 -2.188; H -1.024 -1.986 -1.282; H -2.072 -0.842 -1.280; H 1.682 -1.893 0.773; H 2.170 -1.399 -0.605; H -1.241 2.270 -0.525; H -1.743 1.791 0.854; H -0.006 -0.776 2.760; H -1.151 -1.530 2.066; H 1.423 0.570 -2.419; H 0.102 -0.121 -2.787", "its_clusters_with_outer_waters": [{"hydrogen_bonds_given_to_the_outer_waters": 10, "hydrogen_bonds_taken_from_them": 4, "ωB97M-V_charge_on_them_e": 0.48, "B3LYP-D4_bonds_to_the_centre_Å": {"amine N of CH₅N": [2.009], "H₂O": [2.031, 2.038, 2.049, 2.474, 2.503]}, "ωB97M-V_chemical_potential_less_that_with_no_outer_waters_kJ_per_mol": -19.6}], "the_first_cluster's_B3LYP-D4_atoms_Å": "Cu 0.000 0.000 0.000; C 2.279 1.892 -0.391; N 1.282 1.429 0.592; H 2.851 1.032 -0.765; H 2.975 2.613 0.064; H 1.767 2.370 -1.233; H 0.722 2.219 0.920; H 1.763 1.060 1.416; O -1.361 -1.425 -0.564; O 1.407 -1.451 0.255; O -1.504 1.345 -0.237; O -0.561 -0.214 2.400; O 0.464 0.065 -2.459; H -0.968 -2.288 -0.852; H -1.839 -1.084 -1.364; H 2.200 -1.163 0.791; H 1.731 -1.787 -0.619; H -1.310 2.060 -0.897; H -1.663 1.798 0.632; H 0.189 -0.477 2.983; H -1.196 -0.961 2.421; H 0.981 -0.762 -2.559; H -0.440 -0.154 -2.777; O 0.250 -3.675 1.489; H 0.694 -2.871 1.131; H -0.653 -3.360 1.713; O 1.592 -0.998 3.948; H 1.708 -0.620 4.832; H 1.536 -1.983 4.070; O -0.302 -3.865 -1.235; H -0.893 -4.556 -1.573; H -0.111 -4.096 -0.297; O -1.125 3.229 -2.141; H -1.078 4.166 -1.899; H -0.353 3.050 -2.740; O 0.874 2.405 -3.770; H 0.868 1.511 -3.343; H 1.749 2.774 -3.576; O 1.445 -3.697 3.964; H 0.994 -3.786 3.086; H 0.832 -4.086 4.606; O -3.328 1.996 -3.243; H -4.099 2.158 -2.679; H -2.604 2.542 -2.854; O -2.234 -0.456 -2.920; H -2.578 -1.054 -3.599; H -2.704 0.412 -3.046; O 1.768 -2.400 -2.240; H 2.542 -2.847 -2.613; H 1.093 -3.095 -2.064; O 3.314 -0.585 1.890; H 2.806 -0.726 2.728; H 4.114 -1.125 1.974; O -1.669 2.249 2.300; H -2.544 2.276 2.714; H -1.295 1.360 2.528; O -2.207 -2.377 1.871; H -3.115 -2.639 2.085; H -2.216 -2.049 0.945"}, {"species": "[Cu(CH₅N)(H₂O)₃]⁺", "spin": "singlet", "coordination_number": 4, "shape": "irregular, and nearest to seesaw", "opposite_each_other": ["H₂O and amine N of CH₅N"], "bonds_to_the_centre": [{"donor": "amine N of CH₅N", "B3LYP-D4_lengths_Å": [1.978], "ωB97M-V_bond_orders": [0.24]}, {"donor": "H₂O", "B3LYP-D4_lengths_Å": [2.041, 2.367, 2.378], "ωB97M-V_bond_orders": [0.15, 0.06, 0.06]}], "ωB97M-V_charges_e": {"Cu": 0.71, "CH₅N": 0.14, "H₂O, on average": 0.05}, "most_positive_proton": {"on": "O", "ωB97M-V_charge_e": 0.435, "B3LYP-D4_bond_length_Å": 0.97}, "ωB97M-V_levels_eV": {"highest filled": -8.311, "lowest empty": 0.553}, "ωB97M-V_dipole_D": 2.18, "ωB97M-V_SMD_solvation_energy_kJ_per_mol": -256.6, "B3LYP-D4_zero_point_energy_kJ_per_mol": 360.7, "symmetry_number": 1, "searched": {"relaxations by the learned potential": 132, "constitutions ranked by DFT": 4, "forms that DFT began to relax": 6}, "other_forms": [{"form": "[Cu(CH₅N)(H₂O)₂]⁺", "spin": "singlet", "shape": "T-shaped", "donors": {"amine N of CH₅N": 1, "H₂O": 2}, "free_energy_above_it_with_no_outer_waters_kJ_per_mol": {"ωB97M-V": -9.0, "PBE0-D3(BJ)": -10.2, "r²SCAN-D4": -6.9, "LC-ωPBE-D3(BJ)": -11.6}}, {"form": "[Cu(CH₅N)(H₂O)]⁺", "spin": "singlet", "shape": "linear", "donors": {"amine N of CH₅N": 1, "H₂O": 1}, "free_energy_above_it_with_no_outer_waters_kJ_per_mol": {"ωB97M-V": -12.6, "PBE0-D3(BJ)": -15.2, "r²SCAN-D4": -7.1, "LC-ωPBE-D3(BJ)": -17.3}}], "B3LYP-D4_harmonic_wavenumbers_cm⁻¹": "42i 23i 52 57 65 76 87 93 107 149 159 202 233 280 293 313 326 392 413 430 539 566 1000 1019 1037 1223 1326 1429 1456 1470 1573 1576 1582 1590 3037 3124 3152 3478 3534 3754 3765 3767 3826 3842 3845", "B3LYP-D4_atoms_Å": "Cu 0.000 0.000 0.000; C -0.193 -0.736 -2.830; N -0.132 0.433 -1.926; H -1.050 -1.367 -2.556; H 0.723 -1.333 -2.722; H -0.297 -0.433 -3.884; H -0.966 1.010 -2.066; H 0.652 1.031 -2.200; O -2.015 -1.102 0.614; O 1.009 -2.137 0.127; O 0.410 0.347 1.969; H -0.335 0.114 2.547; H 1.367 -2.391 -0.738; H -2.758 -0.789 0.075; H 1.782 -2.123 0.713; H -1.917 -2.035 0.368; H 0.630 1.265 2.195", "forms_compared_with_outer_waters": {"about": "Each is from its own search, and as DFT left it. Their free energies are by ωB97M-V and the learned potential's vibrations, and are unsure by about 10 kJ/mol. ", "forms": [{"form": "[Cu(CH₅N)(H₂O)₃]⁺", "spin": "singlet", "shape": "seesaw", "donors": {"amine N of CH₅N": 1, "H₂O": 3}, "free_energy_kJ_per_mol": 0}, {"form": "[Cu(CH₅N)(H₂O)₂]⁺", "spin": "singlet", "shape": "T-shaped", "donors": {"amine N of CH₅N": 1, "H₂O": 2}, "free_energy_kJ_per_mol": 5}]}, "its_clusters_with_outer_waters": [{"hydrogen_bonds_given_to_the_outer_waters": 7, "hydrogen_bonds_taken_from_them": 3, "ωB97M-V_charge_on_them_e": 0.23, "B3LYP-D4_bonds_to_the_centre_Å": {"amine N of CH₅N": [1.98], "H₂O": [2.022, 2.338, 2.474]}, "ωB97M-V_chemical_potential_less_that_with_no_outer_waters_kJ_per_mol": 1.4}], "the_first_cluster's_B3LYP-D4_atoms_Å": "Cu 0.000 0.000 0.000; C -1.416 1.208 -2.304; N -0.344 1.441 -1.313; H -2.358 0.998 -1.781; H -1.167 0.338 -2.926; H -1.564 2.083 -2.959; H -0.581 2.280 -0.769; H 0.522 1.668 -1.806; O -2.319 -0.645 0.574; O 0.658 -1.772 0.718; O 0.517 1.124 1.984; H 0.175 0.646 2.774; H 0.516 -2.481 0.034; H -2.736 0.212 0.823; H 1.620 -1.786 0.976; H -2.160 -1.144 1.401; H 0.193 2.040 2.122; O -2.392 -2.257 -1.612; H -3.178 -2.821 -1.554; H -2.450 -1.649 -0.833; O -0.630 -0.027 4.250; H -0.905 -0.858 3.795; H -1.384 0.602 4.181; O -0.455 3.612 2.908; H -1.160 3.139 3.402; H 0.332 3.641 3.506; O 3.238 -1.672 1.453; H 3.322 -0.718 1.712; H 3.413 -2.174 2.263; O -3.311 1.822 1.251; H -2.734 2.528 0.859; H -4.219 2.045 0.996; O -2.501 1.961 3.865; H -3.212 2.196 4.479; H -2.921 1.896 2.971; O -1.214 -2.163 2.657; H -1.369 -3.089 2.893; H -0.455 -2.158 2.021; O -0.005 -3.521 -1.205; H -0.164 -4.424 -0.892; H -0.905 -3.143 -1.382; O 1.781 3.478 4.474; H 1.792 4.016 5.279; H 1.803 2.538 4.788; O -1.497 3.666 0.385; H -1.808 4.545 0.123; H -1.036 3.790 1.248; O 1.783 0.840 5.246; H 0.933 0.476 4.902; H 2.470 0.379 4.742; O 3.221 0.997 1.968; H 3.564 1.317 2.815; H 2.236 1.102 2.027"}], "run_times": ["a search by a learned potential (OrbMol-v2, with a cheap continuum), with single points and forces by B3LYP-D4 in C-PCM water in PySCF, 2 runs (17 to 23 atoms): 96 to 256 s each on 8 vCPUs (AMD EPYC, Intel Xeon).", "relaxation of the likeliest forms by B3LYP-D4 in C-PCM water, in PySCF, 5 runs (17 to 23 atoms): 308 to 1,189 s each on 8 vCPUs (AMD EPYC, Intel Xeon).", "a search by a learned potential (OrbMol-v2, with a cheap continuum), with single points by B3LYP-D4 in C-PCM water in PySCF (3 atoms): 18 s on 8 vCPUs (AMD EPYC).", "relaxation of the likeliest forms by B3LYP-D4 in C-PCM water, in PySCF (3 atoms): 17 s on 4 vCPUs (AMD EPYC).", "vibrations by B3LYP-D4 in C-PCM water, in PySCF, 6 runs (2 to 14 atoms): 5 to 285 s each on 4 vCPUs (AMD EPYC, Intel Xeon).", "def2-TZVPD single points in PySCF, in four functionals in SMD water, and in ωB97M-V also in C-PCM and a vacuum, 18 runs (2 to 23 atoms): 5 to 1,232 s each on 4 vCPUs (AMD EPYC, Intel Xeon).", "vibrations by B3LYP-D4 in C-PCM water, in PySCF, 7 runs (17 to 23 atoms): 139 to 702 s each on 16 vCPUs (AMD EPYC, Intel Xeon).", "a search of outer waters by a learned potential (OrbMol-v2, with a cheap continuum), 7 runs (50 to 59 atoms): 706 to 1,486 s each on 32 vCPUs (AMD EPYC).", "relaxation with outer waters by B3LYP-D4 in C-PCM water, in PySCF, 7 runs (50 to 59 atoms): 382 to 3,370 s each on 16 vCPUs (AMD EPYC, Intel Xeon).", "vibrations with outer waters by B3LYP-D4 in C-PCM water, in PySCF, 12 runs (50 to 59 atoms): 1,417 to 2,753 s each on 32 vCPUs (AMD EPYC, Intel Xeon).", "def2-TZVPD single points in PySCF, in three functionals in SMD water, 2 runs (59 atoms): 1,199 to 1,527 s each on 32 vCPUs (AMD EPYC, Intel Xeon).", "def2-TZVPD single points in PySCF, in three functionals in SMD water, 5 runs (50 to 56 atoms): 776 to 1,587 s each on 16 vCPUs (AMD EPYC, Intel Xeon).", "a search by a learned potential (OrbMol-v2, with a cheap continuum), with single points and forces by B3LYP-D4 in C-PCM water in PySCF, 2 runs (17 to 23 atoms): 137 to 190 s each on 16 vCPUs (AMD EPYC, Intel Xeon).", "relaxation by B3LYP-D4 in C-PCM water, in PySCF (2 atoms): 17 s on 4 vCPUs (AMD EPYC)."]}